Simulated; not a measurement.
{"material": "amorphous SiO₂/largely crystalline HfO₂ with an oxide layer of In, at 10.9×10¹⁴ cations/cm²", "family": "thinner and thicker dipole layers between amorphous silica and largely crystalline hafnia", "design": {"dopant": "In", "codopant": null, "share": 50, "cations": 12}, "added_cations_1e14_per_cm2": {"In": 10.88}, "method": "Learned potentials made this structure. NEP89 quenched the two films, and PET-MAD relaxed them, and then, with every mass set to 25 u, melted the middle of the stack at 5000 K, held it at 3200 K for 4.5 ps, cooled it to 1400 K in 9 ps and then to 100 K, and relaxed it. r²SCAN at 500 eV (PAW, Γ point, dipole correction) then relaxed it for up to 12 steps, towards 0.12 eV/Å. Atoms tagged 0 stayed where the potentials put them, and those tagged 2 moved as one body. The undoped stacks' and crystalline oxides' values were calculated beforehand in the DFT code, with the same PAW files. A threshold shift is the vacuum step of a blank, which is the same stack with a layer of HfO₂, less this stack's. The blank's layer has as many cations as this one. What HSE06 adds to the blank is taken from a blank with eight. No cell was tested for whether bonds still join the silica to the hafnia.", "check_against_measurements": "At this dose the method failed its check. With La, Al and Y, mean shifts from the blank were 0.37 V off, where predicting no shift gives 0.29, though the three came out in the measured order. From the stack with no layer, which wasn't the check's zero, they were 0.20 V off. The measured values were interpolated or scaled from other doses, and the other elements and quantities are unchecked at this one. No measured shift was compared for In.", "limits": "There is no silicon channel, gate metal or fixed charge, and the layer was put at the interface by hand. The potentials have no explicit long-range electrostatics. PET-MAD's energies favour large dipoles more than r²SCAN's do, so it probably exaggerates differences between layers. The slab's free faces can set its gap. The melt's height is fixed by an assumed volume for each oxide, which the added thickness mostly repeats.", "note": "This is one small glass. Its step scatters from glass to glass by 0.6 to 1.2 V, depending on the layer, so only the mean of many is a prediction. A state's shares are as the DFT code divides it among the atoms, and another division would give other shares.", "zero_of_the_shifts": "The blank only adds HfO₂ to HfO₂, which should shift nothing, yet its vacuum step lies 0.41 ± 0.05 V from that of the stack with no layer, for an unknown cause. So the zero of these shifts is unsure by about that much, and those from the blank were mostly more negative than the measured ones. This layer's mean shift is negative from the blank and positive from the stack with no layer, so the calculation doesn't show which way it moves a threshold.", "threshold_shift_of_all_cells_V": {"mean": -0.212, "standard_error": 0.07, "cells": 126, "mean_from_the_stack_with_no_layer": 0.197}, "r2SCAN": {"vacuum_step_hafnia_less_silica_eV": -0.556, "slab_gap_eV": 2.385, "highest_filled_state_shares": {"O": 0.95, "Si": 0.0, "Hf": 0.05, "In": 0.0}, "lowest_empty_state_shares": {"O": 0.55, "Si": 0.04, "Hf": 0.01, "In": 0.4}, "threshold_shift_V": -1.161, "largest_force_left_eV_per_angstrom": 0.735, "dopants": {"In": {"effective_coordination_number": 4.28, "oxygen_bond_angstrom": 2.088, "share_of_its_oxygens_on_Si": 0.51, "share_of_its_oxygens_on_Hf": 0.43}}, "Si_O_Si_bridges": 39, "oxygens_on_one_Si": 18, "O_O_bonds": 0}, "structure_from_the_learned_potentials": {"cell_angstrom": [10.5, 10.5, 30.0], "elements": "O O Si O O O O O O Si Si Si Si O O Si O Si O O O Si Si O O Si O O Si O O O O Si O Si Si O O Si O O O O O O O O Si O O O Si O O O O Si Si Si Si O Si Si O O O O O Si O O Hf O O Hf O Hf Hf O O O Hf Hf O O Hf O Hf O Hf O O O Hf O Hf O O O O O Hf O O O O O O O O O O O O O O O O Hf O O Hf Hf O O O Hf O O Hf Hf O O O Hf O O Hf Hf O Hf Hf Hf In O O O O In In In O In O In In O In O In O O O In O O O O In O O O In", "tags": "110010010100100011101110111010101001111001101001011001010110000100111010212121212121211122222212111112212222111211112111111211222211222212212122111111111111111111111111111111", "positions_angstrom": [[2.804, 1.88, 17.089], [4.375, 8.651, 9.726], [0.344, 5.976, 6.062], [9.718, 9.804, 5.25], [5.074, 1.896, 10.102], [4.152, 6.838, 7.749], [7.251, 0.693, 5.135], [1.349, 4.321, 15.186], [0.529, 8.757, 7.369], [6.107, 0.838, 10.757], [0.458, 9.596, 8.741], [3.5, 6.407, 6.322], [3.997, 5.368, 10.896], [6.832, 5.11, 6.612], [0.654, 3.058, 7.794], [5.507, 4.121, 6.48], [6.793, 10.407, 9.621], [9.831, 9.525, 11.588], [7.796, 5.566, 8.971], [6.113, 8.684, 7.754], [2.966, 2.019, 8.542], [4.233, 2.894, 9.114], [7.224, 5.548, 10.484], [4.323, 5.068, 5.865], [0.362, 8.493, 12.44], [1.191, 8.565, 14.002], [8.412, 0.945, 14.241], [5.189, 3.599, 7.988], [1.358, 2.018, 8.782], [5.562, 2.706, 5.608], [5.615, 5.571, 10.603], [8.28, 10.356, 7.338], [7.373, 1.644, 11.406], [6.818, 10.139, 8.021], [4.544, 0.043, 5.218], [9.293, 7.68, 15.648], [9.772, 1.403, 13.43], [5.57, 0.033, 12.089], [9.833, 9.42, 9.957], [5.759, 1.071, 5.772], [3.595, 9.379, 7.369], [0.39, 5.377, 12.192], [3.765, 4.998, 12.442], [9.48, 6.137, 6.992], [3.02, 6.613, 10.472], [8.721, 3.647, 7.342], [3.735, 7.748, 5.36], [1.748, 8.936, 9.607], [0.486, 8.895, 5.735], [0.994, 2.415, 10.302], [8.442, 9.006, 12.227], [1.92, 6.02, 6.54], [4.563, 8.34, 8.173], [7.915, 4.133, 11.099], [1.916, 9.595, 5.29], [3.571, 4.097, 9.967], [0.292, 7.362, 5.166], [2.971, 8.266, 10.485], [7.637, 2.988, 12.259], [8.717, 0.44, 5.866], [3.476, 9.358, 5.74], [0.119, 4.393, 5.583], [10.071, 3.192, 6.577], [4.235, 2.513, 16.565], [9.642, 1.796, 5.865], [0.574, 0.648, 8.365], [2.169, 9.79, 14.299], [10.431, 8.713, 15.063], [6.754, 3.262, 13.515], [8.234, 5.179, 7.479], [7.927, 6.691, 11.298], [5.866, 0.78, 7.368], [6.66, 5.948, 23.339], [8.34, 6.029, 19.209], [4.911, 7.062, 23.048], [6.422, 7.203, 19.447], [6.659, 4.575, 24.811], [8.287, 4.431, 20.657], [1.412, 3.285, 24.439], [4.865, 0.738, 19.372], [3.162, 4.576, 24.81], [6.755, 0.539, 21.123], [8.411, 8.535, 24.434], [3.025, 1.685, 19.288], [1.414, 9.79, 22.852], [6.069, 7.241, 17.308], [10.191, 2.297, 18.921], [1.572, 3.204, 19.073], [3.16, 5.948, 23.336], [3.16, 9.825, 24.811], [10.161, 0.702, 23.335], [10.161, 4.578, 24.811], [3.161, 2.135, 24.865], [6.661, 7.385, 24.864], [1.192, 9.832, 20.768], [1.412, 4.539, 22.855], [10.208, 7.197, 19.625], [10.148, 5.78, 21.188], [5.09, 2.733, 17.972], [6.511, 3.206, 20.603], [6.955, 4.318, 16.299], [8.409, 4.54, 22.856], [8.411, 3.284, 24.438], [10.12, 8.456, 21.168], [10.161, 2.137, 24.863], [3.16, 7.384, 24.861], [4.911, 1.813, 23.048], [10.161, 7.388, 24.862], [8.741, 6.687, 14.512], [5.27, 5.471, 19.054], [1.445, 8.392, 19.34], [8.409, 9.789, 22.851], [4.513, 7.984, 19.922], [10.102, 0.477, 21.282], [4.95, 1.554, 15.471], [3.131, 0.127, 21.078], [8.41, 7.064, 23.047], [3.116, 5.607, 21.207], [6.638, 5.742, 21.206], [6.66, 1.748, 19.157], [9.111, 8.77, 18.907], [8.251, 3.317, 18.814], [5.913, 9.261, 16.831], [6.66, 0.699, 23.338], [10.19, 1.23, 17.105], [6.514, 9.321, 18.79], [10.16, 9.828, 24.804], [1.412, 8.535, 24.435], [4.91, 9.786, 22.854], [1.412, 1.816, 23.048], [8.451, 9.748, 20.689], [1.417, 4.506, 20.64], [4.912, 4.537, 22.853], [6.662, 2.135, 24.864], [6.662, 9.826, 24.81], [4.911, 8.532, 24.437], [1.074, 5.775, 19.064], [8.411, 1.816, 23.047], [3.16, 0.699, 23.339], [4.856, 4.506, 20.758], [1.41, 7.065, 23.046], [5.16, 9.734, 20.699], [10.16, 5.95, 23.339], [4.912, 3.284, 24.437], [8.576, 4.927, 17.334], [10.112, 0.512, 12.114], [8.132, 8.75, 16.11], [4.05, 9.36, 17.175], [9.886, 6.702, 16.867], [3.165, 7.926, 18.324], [5.098, 5.369, 16.952], [2.133, 5.238, 13.562], [10.354, 3.817, 17.302], [4.007, 9.778, 13.466], [3.128, 6.339, 17.073], [8.868, 10.233, 17.412], [9.4, 6.798, 12.628], [1.756, 7.099, 14.223], [7.166, 9.938, 13.46], [8.554, 0.85, 19.277], [6.866, 2.382, 15.433], [9.255, 2.838, 12.709], [3.069, 8.784, 11.974], [7.038, 0.808, 17.006], [10.38, 3.757, 11.168], [3.433, 3.071, 20.667], [5.662, 9.304, 14.642], [4.025, 3.981, 15.919], [1.234, 0.75, 19.318], [1.034, 2.392, 16.018], [6.881, 8.417, 21.042], [0.599, 1.698, 14.186], [10.063, 3.344, 20.696], [1.3, 5.416, 16.966]]}, "structure_after_r2SCAN": {"cell_angstrom": [10.5, 10.5, 30.0], "elements": "O O Si O O O O O O Si Si Si Si O O Si O Si O O O Si Si O O Si O O Si O O O O Si O Si Si O O Si O O O O O O O O Si O O O Si O O O O Si Si Si Si O Si Si O O O O O Si O O Hf O O Hf O Hf Hf O O O Hf Hf O O Hf O Hf O Hf O O O Hf O Hf O O O O O Hf O O O O O O O O O O O O O O O O Hf O O Hf Hf O O O Hf O O Hf Hf O O O Hf O O Hf Hf O Hf Hf Hf In O O O O In In In O In O In In O In O In O O O In O O O O In O O O In", "tags": "110010010100100011101110111010101001111001101001011001010110000100111010212121212121211122222212111112212222111211112111111211222211222212212122111111111111111111111111111111", "positions_angstrom": [[2.235, 2.987, 16.785], [4.307, 8.633, 9.72], [0.344, 5.976, 6.062], [9.718, 9.804, 5.25], [5.023, 1.889, 10.034], [4.152, 6.838, 7.749], [7.251, 0.693, 5.135], [0.871, 4.975, 14.914], [0.529, 8.757, 7.369], [6.056, 0.843, 10.688], [0.458, 9.596, 8.741], [3.5, 6.407, 6.322], [3.868, 5.438, 10.728], [6.832, 5.11, 6.612], [0.654, 3.058, 7.794], [5.507, 4.121, 6.48], [6.809, 10.419, 9.6], [9.625, 9.644, 11.46], [7.774, 5.798, 8.896], [6.113, 8.684, 7.754], [2.972, 2.009, 8.425], [4.198, 2.885, 9.058], [7.022, 5.62, 10.339], [4.323, 5.068, 5.865], [0.198, 8.608, 12.254], [1.038, 8.937, 13.728], [8.442, 1.198, 14.031], [5.189, 3.599, 7.988], [1.379, 2.003, 8.75], [5.562, 2.706, 5.608], [5.407, 5.842, 10.34], [8.28, 10.356, 7.338], [7.259, 1.614, 11.453], [6.818, 10.139, 8.021], [4.544, 0.043, 5.218], [9.089, 8.378, 15.351], [9.688, 1.652, 13.132], [5.434, 0.016, 11.931], [9.73, 9.431, 9.84], [5.759, 1.071, 5.772], [3.595, 9.379, 7.369], [0.471, 5.605, 12.147], [3.62, 5.112, 12.281], [9.48, 6.137, 6.992], [2.806, 6.576, 10.222], [8.721, 3.647, 7.342], [3.735, 7.748, 5.36], [1.712, 9.005, 9.65], [0.486, 8.895, 5.735], [1.132, 2.36, 10.297], [8.237, 9.178, 12.122], [1.92, 6.02, 6.54], [4.563, 8.34, 8.173], [7.341, 4.047, 10.685], [1.916, 9.595, 5.29], [3.505, 4.074, 9.906], [0.292, 7.362, 5.166], [2.894, 8.193, 10.431], [7.501, 3.124, 11.996], [8.717, 0.44, 5.866], [3.476, 9.358, 5.74], [0.119, 4.393, 5.583], [10.071, 3.192, 6.577], [3.643, 3.475, 16.108], [9.642, 1.796, 5.865], [0.574, 0.648, 8.365], [1.925, 10.267, 13.703], [10.306, 9.273, 14.764], [6.705, 3.568, 13.283], [8.234, 5.179, 7.479], [7.729, 6.554, 11.427], [5.866, 0.78, 7.368], [5.971, 7.026, 22.89], [7.66, 6.973, 18.739], [4.222, 8.139, 22.599], [5.797, 8.234, 19.038], [5.97, 5.652, 24.362], [7.582, 5.455, 20.231], [0.724, 4.362, 23.99], [4.176, 1.836, 18.856], [2.473, 5.653, 24.361], [6.049, 1.592, 20.666], [7.723, 9.612, 23.986], [2.289, 2.639, 18.936], [0.725, 10.867, 22.403], [5.36, 8.31, 16.944], [9.472, 3.213, 18.564], [0.844, 4.125, 18.756], [2.471, 7.026, 22.887], [2.472, 10.902, 24.362], [9.472, 1.779, 22.886], [9.472, 5.655, 24.362], [2.473, 3.212, 24.416], [5.973, 8.462, 24.415], [0.475, 10.818, 20.331], [0.724, 5.616, 22.406], [9.539, 8.165, 19.125], [9.469, 6.817, 20.728], [4.706, 3.82, 17.324], [5.833, 4.246, 20.197], [6.377, 5.369, 15.761], [7.721, 5.617, 22.407], [7.723, 4.362, 23.989], [9.388, 9.493, 20.66], [9.472, 3.214, 24.414], [2.472, 8.461, 24.412], [4.222, 2.89, 22.599], [9.472, 8.465, 24.414], [8.665, 7.141, 14.428], [4.678, 6.47, 18.641], [0.76, 9.352, 18.945], [7.721, 10.866, 22.402], [3.856, 8.951, 19.576], [9.417, 1.541, 20.804], [4.277, 2.389, 15.103], [2.436, 1.163, 20.596], [7.722, 8.141, 22.598], [2.433, 6.648, 20.756], [5.972, 6.801, 20.771], [6.015, 2.788, 18.78], [8.272, 9.662, 18.432], [7.544, 4.269, 18.37], [4.99, 10.31, 16.53], [5.972, 1.776, 22.889], [9.483, 2.128, 16.695], [5.731, 10.37, 18.426], [9.472, 10.905, 24.355], [0.724, 9.612, 23.986], [4.222, 10.864, 22.405], [0.724, 2.893, 22.599], [7.745, 10.754, 20.25], [0.721, 5.511, 20.249], [4.223, 5.614, 22.404], [5.973, 3.212, 24.415], [5.973, 10.903, 24.361], [4.223, 9.61, 23.988], [0.503, 6.751, 18.691], [7.722, 2.893, 22.598], [2.472, 1.776, 22.89], [4.164, 5.558, 20.344], [0.722, 8.142, 22.597], [4.461, 10.774, 20.222], [9.471, 7.027, 22.89], [4.223, 4.361, 23.988], [7.982, 5.859, 16.886], [10.048, 0.627, 11.921], [7.869, 9.439, 15.52], [3.143, 10.248, 16.918], [9.493, 7.63, 16.749], [2.467, 8.641, 18.06], [4.586, 6.296, 16.572], [2.303, 5.73, 13.685], [9.684, 4.694, 16.941], [3.808, 10.031, 13.096], [2.59, 7.04, 16.818], [8.19, 11.079, 16.887], [9.347, 6.857, 12.534], [1.657, 7.562, 14.246], [7.089, 10.178, 13.532], [7.842, 1.79, 18.798], [6.19, 3.291, 15.196], [9.146, 3.053, 12.304], [3.084, 8.463, 11.982], [6.402, 1.618, 16.496], [10.959, 3.829, 11.388], [2.812, 4.092, 20.209], [5.287, 9.892, 14.488], [3.562, 4.92, 15.296], [0.52, 1.662, 18.826], [0.386, 3.105, 15.614], [6.189, 9.468, 20.638], [0.536, 2.28, 13.753], [9.325, 4.366, 20.267], [0.744, 6.145, 16.654]]}, "run_times": ["melt and quench of 2 cells with the learned potential PET-MAD, 64 runs (174 atoms): 3,226 to 5,689 s each on 4 vCPUs (AMD EPYC, Intel Xeon).", "r²SCAN relaxation, 127 runs (174 atoms): 132 to 1,174 s each on 16 vCPUs (AMD EPYC, Intel Xeon).", "HSE06 single point, 4 runs (174 atoms): 539 to 1,012 s each on 16 vCPUs (AMD EPYC, Intel Xeon)."]}